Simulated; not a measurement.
{"subject": "Diffusion of one W adatom on bare InP(110)", "series": ["Adatoms on bare InP(110), in which the adatom changes", "W adatoms on bare faces of compounds and semiconductors, in which the substrate changes"], "substrate": "The cell has In₃₀P₃₀ and one adatom, in 12.49 × 11.77 Å at 90°, and is 24.3 Å high. The slab was cut from the bulk crystal, with 5 atomic layers and a bare, relaxed back. The lowest 2 are held. Its lattice constants are r²SCAN+rVV10's. The clean slab was relaxed in each semilocal method, also from one random shake, which found nothing lower by over 0.02 eV.", "method": {"r²SCAN+rVV10": "Plane-wave PAW in the DFT code, with a cutoff of 450 eV (the middle of a smooth one), 2 × 2 k-points shifted off Γ, Gaussian smearing of 0.01 eV extrapolated to zero, and a dipole correction. Spin is collinear, with a free moment. Each site and saddle is converged to 0.03 eV/Å on DFT's own forces, and each saddle's DFT curvature along its path is negative or nearly zero, unless a doubt says otherwise. Forces had an SCF tolerance of 1e-6 eV an atom, which is looser than the default. Each energy had the default, and the program's search for lower electronic states.", "rev-vdW-DF2": "Converged in the same way in the same cell, with a cutoff of 420 eV. r²SCAN+rVV10's points didn't give its barriers, so it had a search of its own, from those paths.", "PBEsol": "Converged in the same way in the same cell, with a cutoff of 420 eV. Its points began at r²SCAN+rVV10's, and it had no search of its own for other sites or paths.", "HSE06+D3(BJ)": "Single points on r²SCAN+rVV10's structures, at 420 eV, with the search for lower electronic states. D3 has its published weights, under which its coefficients can jump along a path, so the barriers are HSE06's without it. Only each route's highest saddle was repeated.", "search": "The learned potential PET-MAD-S v1.6.0 and then PET-OMat-S v1.0.0, corrected to this case's 276 r²SCAN+rVV10 points, proposed the structures. From 17 unlike places it found 8 sites and traced 20 paths between sites. Exchange with the surface's atoms isn't covered. Every energy here is DFT's, but which sites a saddle joins, and the stability of each point in other directions, rest on that corrected potential. Its last rounds also let routes stop at minima beneath the surface that lie above the lowest site, and those then count among its sites.", "left_out": "The energies have no zero-point or thermal part, and no spin–orbit coupling. The cell is neutral, and the surface has no defects but those named."}, "known_errors": ["Against 87 measured barriers on flat faces, mostly of metals, r²SCAN+rVV10's median error is 26% (0.08 eV), more often too high than too low, which misses our mark of 20%. Between cases that share an adatom or a substrate and differ by over 0.1 eV, it has the right order in 169 of 186 pairs, with a mean error of 47% of the mean difference. The measurements have errors too, and those of different laboratories sometimes differ severalfold. Only 9 of them aren't on metals (Ge(001), Si(001), TiO2(110), graphene), and there the median error is 31% (0.09 eV), or 26% in PBEsol.", "Against 26 measured adsorption energies of metal atoms, nearly all on metals, r²SCAN+rVV10's median error is 26% (0.53 eV; always guessing the measured median gives 15%), and it binds too strongly in 21. That misses our mark of 10%.", "A harder search from other starts, begun on another potential, was made for 19 random cases of this sort (4 slower ones, on the less symmetric faces above all, had not ended, and may do worse). It changed 1 of 18 barriers by over 0.03 eV (+0.12 eV), and 3 more had a value in only one of the searches. Rearranged structures are only met by chance, and it met one over 0.1 eV below the usual search's lowest in 4 of those cases. In one its lowest site was 0.1 eV (3%) lower.", "Thicker or wider slabs of this sort weren't tried with an adatom."], "meanings": "An adsorption energy is from the clean slab and the free atom, and is negative where the atom binds. A barrier for hopping is the highest saddle on the lowest route that was found from the adatom's lowest site to a copy of it, less that site's energy. A structure counts as rearranged, and not as a site, if an atom of the slab has left its place, or if the adatom lies over 2 Å below where it would touch the slab from above (by covalent radii).", "doubts": ["Some of these results are doubtful; see the notes after them."], "energies_eV": {"barrier for hopping, in the easiest direction": {"r²SCAN+rVV10": 1.082, "PBEsol": 1.492, "HSE06": 0.871}, "adsorption energy": {"r²SCAN+rVV10": -4.274, "PBEsol": -5.275, "HSE06+D3(BJ)": -4.113}, "adsorption energy in the rearranged structure": {"r²SCAN+rVV10": -5.403}}, "not_found": ["The barrier for hopping in the easiest direction isn't given in rev-vdW-DF2, as rev-vdW-DF2's lowest route runs below the site from which it starts, by 1.18 eV on the corrected potential, so the atom may be trapped on the way. That route's top lies 0.83 eV above the site.", "rev-vdW-DF2 has no barrier for hopping in any other direction, as the paths that were tried lead down into a rearranged structure.", "The barrier for hopping in any other direction isn't given in r²SCAN+rVV10, PBEsol and HSE06, as r²SCAN+rVV10's lowest route runs beneath the surface, and none on the surface was kept to compare it with. That route's top lies 1.42, 1.56 and 1.30 eV above the site.", "The adsorption energy isn't given in rev-vdW-DF2. Near r²SCAN+rVV10's site it converged to -5.16 eV, in a structure that its search didn't count as a site, and the lowest one that it did count has -3.55 eV."], "agreement_between_methods": ["The barrier for hopping spans 0.621 eV among these 3 methods, or 54% of their mean size.", "The adsorption energy spans 1.162 eV among these 3 methods, or 26% of their mean size.", "They agree on the sign of each energy that more than one of them gives."], "routes_in_r²SCAN+rVV10": {"barrier for hopping, in the easiest direction": "The route runs along the [1-10] chains. On the corrected potential the route has 3 moves, of 2.4, 0.4 and 2.4 Å, and advances by (4.2, 0.0) Å. It stops at a minimum beneath the surface. "}, "sites_and_saddles_in_r²SCAN+rVV10": {"lowest site": {"nearest_neighbours_A": "2 P at 2.29, 1 P at 2.39, 1 In at 2.80, 2 In at 2.94", "height_over_the_clean_slab's_outermost_atom_A": -0.51, "most_displaced_atom_of_the_slab": "In, by 1.34 Å, with its neighbours 1 P at 2.78, 1 P at 2.85, 1 P at 2.86, 1 W at 3.54 Å", "adatom's_Bader_charge_e": 0.73, "adatom's_Hirshfeld_moment_muB": 1.06, "cell's_moment_muB": 2.0, "highest_filled_and_lowest_empty_level_at_the_sampled_k_points_from_the_vacuum_eV": {"r²SCAN+rVV10": [-4.67, -4.2], "HSE06+D3(BJ)": [-4.74, -3.99]}, "atoms_around_the_adatom_A": "W 0.00 0.00 0.00; P 1.85 -1.28 0.46; P -1.84 -1.30 0.44; P 0.00 1.24 -2.04; In 0.00 2.78 0.40; In 2.15 -0.16 -2.00; In -2.15 -0.16 -2.00; In 0.01 -3.41 0.96"}, "saddle of the hop in the easiest direction": {"energy_over_the_lowest_site_eV": 1.082, "nearest_neighbours_A": "1 P at 2.40, 1 P at 2.45, 1 In at 2.71, 1 In at 2.85", "height_over_the_clean_slab's_outermost_atom_A": -0.21, "most_displaced_atom_of_the_slab": "In, by 0.85 Å", "adatom's_Bader_charge_e": 0.52, "adatom's_Hirshfeld_moment_muB": 2.98, "cell's_moment_muB": 4.0, "highest_filled_and_lowest_empty_level_at_the_sampled_k_points_from_the_vacuum_eV": {"r²SCAN+rVV10": [-4.64, -3.79], "HSE06+D3(BJ)": [-4.8, -3.59]}, "adatom's_rough_share_of_the_motion_along_the_path": 0.7, "atoms_around_the_adatom_A": "W 0.00 0.00 0.00; P -1.06 0.38 -2.12; P 0.86 -2.29 0.08; In -1.50 2.24 0.33; In 1.03 -1.12 -2.41; In 2.74 2.24 -0.36; P 0.76 3.62 0.26; P 3.02 0.43 -2.15; In -1.27 -3.57 -0.42; In -3.21 -1.02 -2.02; P -3.28 -2.27 0.24"}, "saddle of the hop in another direction, whose barrier isn't given": {"energy_over_the_lowest_site_eV": 1.415, "place": "beneath the surface", "nearest_neighbours_A": "1 P at 2.24, 1 In at 2.58, 1 In at 2.78", "height_over_the_clean_slab's_outermost_atom_A": -0.4, "most_displaced_atom_of_the_slab": "P, by 1.28 Å, with its neighbours 1 W at 2.24 Å", "adatom's_Bader_charge_e": 0.39, "adatom's_Hirshfeld_moment_muB": 1.6, "cell's_moment_muB": 2.0, "highest_filled_and_lowest_empty_level_at_the_sampled_k_points_from_the_vacuum_eV": {"r²SCAN+rVV10": [-5.17, -4.47], "HSE06+D3(BJ)": [-5.36, -4.24]}, "adatom's_rough_share_of_the_motion_along_the_path": 0.28, "atoms_around_the_adatom_A": "W 0.00 0.00 0.00; P -0.35 -1.46 1.66; In -0.32 -0.42 -2.52; In 1.85 -2.06 -0.24; P 1.76 1.30 -1.79; In -2.09 -2.20 -0.15; P -2.10 1.45 -1.79; In 1.85 3.32 -0.26; In -2.22 3.44 -0.22"}, "other site 1, beneath the surface": {"energy_over_the_lowest_site_eV": 0.029, "place": "beneath the surface", "nearest_neighbours_A": "1 P at 2.29, 1 P at 2.54, 1 P at 2.66, 1 In at 2.74, 1 In at 2.75, 1 P at 2.89, 1 In at 2.96", "height_over_the_clean_slab's_outermost_atom_A": -0.63, "most_displaced_atom_of_the_slab": "In, by 1.22 Å, with its neighbours 1 P at 2.52, 1 W at 2.74 Å", "adatom's_Bader_charge_e": 0.84, "adatom's_Hirshfeld_moment_muB": 1.64, "cell's_moment_muB": 2.0, "highest_filled_and_lowest_empty_level_at_the_sampled_k_points_from_the_vacuum_eV": {"r²SCAN+rVV10": [-4.61, -4.04]}, "atoms_around_the_adatom_A": "W 0.00 0.00 0.00; P 0.09 2.26 0.33; P 1.82 -0.46 -1.70; P -2.01 -0.38 -1.70; In 2.44 0.85 0.94; In -2.48 0.85 0.83; P -0.10 -2.86 0.42; In -0.14 -2.11 -2.07"}, "other site 2, beneath the surface": {"energy_over_the_lowest_site_eV": 0.227, "place": "beneath the surface", "nearest_neighbours_A": "1 P at 2.41, 1 P at 2.46, 1 P at 2.49, 1 P at 2.61, 1 In at 2.64, 1 In at 2.76", "height_over_the_clean_slab's_outermost_atom_A": -0.92, "most_displaced_atom_of_the_slab": "In, by 1.11 Å, with its neighbours 1 P at 2.53, 1 W at 2.76 Å", "adatom's_Bader_charge_e": 0.82, "adatom's_Hirshfeld_moment_muB": 1.39, "cell's_moment_muB": 2.0, "highest_filled_and_lowest_empty_level_at_the_sampled_k_points_from_the_vacuum_eV": {"r²SCAN+rVV10": [-4.51, -3.89]}, "atoms_around_the_adatom_A": "W 0.00 0.00 0.00; P 1.92 -0.13 -1.45; P -0.23 2.39 0.51; P -2.18 0.10 -1.19; P -0.09 -2.51 0.71; In -0.07 -1.87 -1.87; In 2.24 1.15 1.12; In -2.71 2.10 0.30; In 1.91 1.40 -3.46"}, "other site 3, beneath the surface": {"energy_over_the_lowest_site_eV": 1.099, "place": "beneath the surface", "nearest_neighbours_A": "1 P at 2.35, 2 P at 2.48, 1 In at 2.48", "height_over_the_clean_slab's_outermost_atom_A": -1.0, "most_displaced_atom_of_the_slab": "In, by 1.33 Å, with its neighbours 1 P at 2.34, 1 W at 2.48 Å", "adatom's_Bader_charge_e": 0.66, "adatom's_Hirshfeld_moment_muB": 1.18, "cell's_moment_muB": 2.0, "highest_filled_and_lowest_empty_level_at_the_sampled_k_points_from_the_vacuum_eV": {"r²SCAN+rVV10": [-5.13, -4.63]}, "atoms_around_the_adatom_A": "W 0.00 0.00 0.00; P 0.00 -1.45 1.85; P 1.88 1.22 -1.05; P -1.88 1.22 -1.05; In 0.00 -1.30 -2.11; In 1.96 -2.34 0.35; In -1.96 -2.34 0.35; In -2.07 3.29 0.40; In 2.07 3.29 0.40"}, "rearranged structure": {"energy_over_the_lowest_site_eV": -1.129, "place": "beneath the surface", "nearest_neighbours_A": "1 P at 2.32, 1 P at 2.34, 1 P at 2.35, 1 P at 2.37", "height_over_the_clean_slab's_outermost_atom_A": -2.34, "most_displaced_atom_of_the_slab": "In, by 3.42 Å, with its neighbours 1 P at 2.75, 1 In at 2.96, 1 P at 2.98, 1 P at 3.14, 1 W at 3.51, 1 In at 3.54 Å", "adatom's_Bader_charge_e": 0.94, "adatom's_Hirshfeld_moment_muB": 0.0, "highest_filled_and_lowest_empty_level_at_the_sampled_k_points_from_the_vacuum_eV": {"r²SCAN+rVV10": [-4.22, -3.8]}, "atoms_around_the_adatom_A": "W 0.00 0.00 0.00; P -1.87 1.36 -0.04; P 1.89 1.38 0.08; P 0.01 -1.29 1.96; P 0.03 -1.32 -1.96; In -1.74 0.56 2.99; In -2.10 -2.65 1.56; In 2.26 -2.55 1.75; In -2.06 -2.86 -2.07; In -4.11 0.09 0.02; In 2.10 -2.89 -2.05; In 4.12 0.04 0.10; In 2.09 2.95 -2.01; In -2.04 3.00 -2.04"}}, "in_the_other_searches": {"rev-vdW-DF2": {"lowest site": {"nearest_neighbours_A": "1 P at 2.21, 1 P at 2.25, 1 In at 2.62", "size_of_the_adatom's_moment_muB": 1.53}, "saddle of the easiest hop": {"nearest_neighbours_A": "1 P at 2.39, 1 In at 2.88", "size_of_the_adatom's_moment_muB": 3.67}}}, "clean_surface": {"band_edges_on_a_Γ_centred_2x2_mesh_from_the_vacuum_eV": {"r²SCAN+rVV10": [-5.41, -4.07], "HSE06+D3(BJ)": [-5.6, -3.91]}, "the_same_at_the_k_points_of_the_adatom's_runs,_which_can_miss_the_edges": {"r²SCAN+rVV10": [-5.66, -3.79], "HSE06+D3(BJ)": [-5.86, -3.61]}}, "free_atom": {"moment_muB": {"r²SCAN+rVV10": 6.0, "rev-vdW-DF2": 6.0, "PBEsol": 6.0, "HSE06+D3(BJ)": 6.0}, "note": "Each is that method's lowest state, while the real atom has 4 unpaired electrons (by ASE's table)."}, "notes_on_the_results": {"doubts": ["In rev-vdW-DF2 another search's lowest site relaxed into a rearranged structure, 2.54 eV under its own. So its barriers are those of a metastable adatom.", "In PBEsol another search's lowest site relaxed into a rearranged structure, 1.04 eV under its own. So its barriers are those of a metastable adatom.", "The search in r²SCAN+rVV10 ended with a site or path that DFT hadn't converged and that might change a barrier.", "r²SCAN+rVV10 converged on a lower minimum than the one given, which the search's last paths don't include, so it may have missed a lower site.", "rev-vdW-DF2 converged on a lower minimum than the one given, which the search's last paths don't include, so it may have missed a lower site.", "The search met a structure in which the atom has gone beneath the surface, or displaced or reacted with its atoms, and which is 1.13 eV lower in r²SCAN+rVV10 and 2.75 eV lower in rev-vdW-DF2. So any barriers are those of a metastable adatom, and the barrier to that structure, which wasn't calculated, may be lower.", "In r²SCAN+rVV10 and rev-vdW-DF2 a path between sites that is lower than the hop leads down into a rearranged structure, on the corrected potential. It wasn't counted as a hop, so the atom may well sink or react before it hops, and no rates are given.", "At the lowest site the atom lies within the top layers, with six or more of their atoms around it, so it is no ordinary adatom.", "The saddle of the hop in another direction lies beneath the surface.", "For the lowest site, the program warned in HSE06+D3(BJ) that the gap may close between the k-points.", "In r²SCAN+rVV10, rev-vdW-DF2, PBEsol and HSE06+D3(BJ) the spin differs between a site and its saddle. The barrier assumes that it changes freely, and a crossing of the two states elsewhere on the path could lie higher."]}, "run_times": ["r²SCAN+rVV10 relaxation of a clean slab (60 atoms): 77 s on 16 vCPUs (AMD EPYC).", "search for sites and paths on the learned potential PET-MAD-S v1.6.0 (61 atoms): 283 s on 8 vCPUs (AMD EPYC).", "r²SCAN+rVV10 single points that steer the search in the DFT code, 43 runs (61 atoms): 103 to 482 s each on 16 vCPUs (AMD EPYC, AMD EPYC 9755, Intel Xeon, Intel Xeon 6975P-C, Intel Xeon Platinum 8259CL).", "search for sites and paths on the learned potential PET-OMat-S v1.0.0, corrected to the DFT points so far, 13 runs (61 atoms): 146 to 2,698 s each on 8 vCPUs (AMD EPYC, Intel Xeon).", "r²SCAN+rVV10 points that settle a minimum, and its search for lower states, in the DFT code, 8 runs (61 atoms): 534 to 1,327 s each on 16 vCPUs (AMD EPYC, Intel Xeon).", "r²SCAN+rVV10 points that settle a saddle, and its search for lower states, in the DFT code, 19 runs (61 atoms): 273 to 3,002 s each on 16 vCPUs (AMD EPYC, Intel Xeon).", "search for sites and paths on the learned potential PET-OMat-S v1.0.0, corrected to the DFT points so far, 10 runs (61 atoms): 470 to 1,524 s each on 16 vCPUs (AMD EPYC, Intel Xeon).", "r²SCAN+rVV10 single point of a clean slab, with the search for lower states, in the DFT code (60 atoms): 274 s on 16 vCPUs (Intel Xeon).", "r²SCAN+rVV10 states of a free atom in the DFT code (1 atoms): 31 s on 8 vCPUs (AMD EPYC).", "r²SCAN+rVV10 single point of a clean slab, for its band edges, in the DFT code (60 atoms): 9 s on one H200.", "r²SCAN+rVV10 single points for the adatom's vibrations in the DFT code, 2 runs (61 atoms): 199 to 467 s each on 16 vCPUs (AMD EPYC, Intel Xeon).", "rev-vdW-DF2 relaxation of a clean slab, 2 runs (60 atoms): 17 to 62 s each on 16 vCPUs (AMD EPYC).", "rev-vdW-DF2 single point of a clean slab, with the search for lower states, in the DFT code (60 atoms): 73 s on 16 vCPUs (AMD EPYC).", "rev-vdW-DF2 states of a free atom in the DFT code (1 atoms): 30 s on 8 vCPUs (AMD EPYC).", "rev-vdW-DF2 points that settle a minimum, and its search for lower states, in the DFT code, 6 runs (61 atoms): 312 to 649 s each on 16 vCPUs (Intel Xeon, Intel Xeon Platinum 8488C).", "rev-vdW-DF2 points that settle a saddle, and its search for lower states, in the DFT code, 4 runs (61 atoms): 260 to 767 s each on 16 vCPUs (Intel Xeon).", "rev-vdW-DF2 single points that steer the search in the DFT code, 8 runs (61 atoms): 145 to 382 s each on 16 vCPUs (AMD EPYC, Intel Xeon).", "PBEsol relaxation of a clean slab, 2 runs (60 atoms): 11 to 44 s each on 16 vCPUs (AMD EPYC).", "PBEsol single point of a clean slab, with the search for lower states, in the DFT code (60 atoms): 38 s on 16 vCPUs (AMD EPYC).", "PBEsol states of a free atom in the DFT code (1 atoms): 13 s on 8 vCPUs (AMD EPYC).", "PBEsol points that settle a minimum, and its search for lower states, in the DFT code, 3 runs (61 atoms): 212 to 623 s each on 16 vCPUs (AMD EPYC, Intel Xeon).", "PBEsol points that settle a saddle, and its search for lower states, in the DFT code, 2 runs (61 atoms): 400 to 713 s each on 16 vCPUs (Intel Xeon).", "HSE06+D3(BJ) single point of a clean slab, with the search for lower states, in the DFT code (60 atoms): 29 s on one H200.", "HSE06+D3(BJ) states of a free atom in the DFT code (1 atoms): 27 s on 8 vCPUs (AMD EPYC).", "HSE06+D3(BJ) single point of a clean slab, for its band edges, in the DFT code (60 atoms): 9 s on one H200.", "HSE06+D3(BJ) single points, with the search for lower states, in the DFT code (61 atoms): 94 s on one H100.", "r²SCAN+rVV10 points that settle a minimum, and its search for lower states, in the DFT code (61 atoms): 44 s on one H100.", "rev-vdW-DF2 points that settle a minimum, and its search for lower states, in the DFT code (61 atoms): 33 s on one H100.", "PBEsol points that settle a minimum, and its search for lower states, in the DFT code, 2 runs (61 atoms): 31 to 83 s each on one H100."]}